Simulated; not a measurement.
{"formula": "PdPtZn", "space_group": "I4mm", "property": "orbital make-up of the electronic states", "method": {"name": "r²SCAN, with Löwdin's projections of the states", "program": "our DFT code", "known_error": "In our tests on 61 crystals, our DFT code and VASP agreed within 0.05 eV on a centre and 1 point on a share nine times in ten, but another choice of orbitals often changes a share by 10 to 60% of itself, and typically moves a centre by 0.1 eV, or by 0.3 for an early metal's d and 0.7 for a metal's p."}, "notes": ["Our DFT code projects the states on free atoms' orbitals, made orthogonal by Löwdin's method, and our own script averages over energy, so counts and shares are approximate.", "A shell's centre is the mean energy of the middle 80% of its filled states, over all its element's atoms, and its marks are the means around their 10% and 90% points. Its count includes its share of the bonds, so a formally empty shell has one too.", "In our tests against measurement (in arXiv:1505.05245 and arXiv:2007.11150), r²SCAN put the d states of Zn and Cd 1.6 to 3.2 eV too high.", "Energies are from the Fermi level, and states are counted down to −12 eV, or −17 for Zn 3d. A shell may have gaps between its marks, so its centre is a mean and needn't be a level. Weight in a distant band can pull a mark far out, and the centre too.", "Densities of states are of both spins, and are converged to about 5%, except beside narrow peaks and in dips. Those at the Fermi level are averaged over about 0.1 eV, so beside a steep edge they take in its tail.", "The rest of the states lies in shells that aren't named, such as most elements' outer s, or in no orbital, as between the atoms. Most metals' empty p shells aren't projected on, so their neighbours' counts and shares take in part of that weight.", "These states are calculated without spin–orbit coupling, which would split Pt 5d."], "values": {"filled_shells": {"Pd 4d": {"electrons_per_atom": 9.5, "centre_eV": -2.72, "lower_mark_eV": -4.9, "upper_mark_eV": -0.9}, "Pt 5d": {"electrons_per_atom": 9.2, "centre_eV": -2.98, "lower_mark_eV": -5.5, "upper_mark_eV": -0.9}, "Zn 3d": {"electrons_per_atom": 10.0, "centre_eV": -7.23, "lower_mark_eV": -7.6, "upper_mark_eV": -6.1}}, "states_at_the_fermi_level_per_eV_per_atom": 0.35, "mean_states_per_eV_per_atom_in_ranges_from_the_fermi_level": {"−1.5 to 0 eV": 1.05, "−0.3 to 0 eV": 0.39, "0 to 0.3 eV": 0.33, "0 to 1.5 eV": 0.28}, "shares_at_the_fermi_level_percent": {"Pt 5d": 39, "Pd 4d": 27, "Zn 3d": 1, "the rest": 33}, "states_at_the_fermi_level_per_eV_per_atom_of_its_element": {"Pd 4d": 0.28, "Pt 5d": 0.4, "Zn 3d": 0.009}}, "structure": {"cell": {"a": 2.84, "c": 10.676}, "sites": [["Pd", "2a", 0, 0, 0], ["Pt", "2a", 0, 0, 0.3131], ["Zn", "2a", 0, 0, 0.6562]], "relaxed_in": "r²SCAN", "starting_structure": "a calculated one from the Alexandria database"}, "ground_state": {"method": "r²SCAN", "program": "our DFT code", "energy_above_hull_meV_per_atom": 7, "magnetic_order": "none"}, "notes_on_the_results": {"notes": ["Within 1.5 eV of the Fermi level the density of states, per eV and atom and averaged over about 0.1 eV, is highest (1.75) at −1.00 eV. Within 1.5 eV of the Fermi level it is lowest (0.23) at +1.35 eV."]}, "run_times": {"this_property": ["Our DFT code, r²SCAN single point with density of states (3 atoms, 13×13×13 k-mesh, 24×24×24 k-mesh for the density of states): 58 s on 4 vCPUs (Intel Xeon)."]}}